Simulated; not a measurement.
{"step": "CH3OH* → CH2OH* + H*", "covered_by": "acac*, 3 in the cell, or 1.6 a nm²", "abbreviations": {"acac": "acetylacetonate, C5H7O2"}, "face": "Ir(211)", "about": "Part of a network of reactions for the thermal atomic layer deposition of Ir on itself. The slab was cut from the crystal at rev-vdW-DF2's lattice (a = 3.859 Å), and is 8.5 Å thick, with its lowest 50% of atoms held. It has (111) terraces three atoms wide, between (100) steps. In rev-vdW-DF2's tests of this slab with Cl, CO and an adatom, a finer k-mesh than the energies' moved an energy of adsorption by up to 0.008 eV (0.4%), a wider cell (where the site was the same) by 0.009 eV (0.5%), and more held layers by 0.02 eV (1.2%), where the percentages are of those energies' mean size.", "method": "Plane-wave PAW DFT in our DFT code. rev-vdW-DF2 made the structures and vibrations, from starts that learned potentials proposed, and r²SCAN+rVV10, optB88-vdW and RPBE are single points on those structures. optB88-vdW is close kin to rev-vdW-DF2, so their agreement shows little. RPBE has no dispersion, so it binds large fragments too weakly, to the slab and to each other. A star marks what is adsorbed. Energies are electronic, with no zero-point energy unless they say so. PET-MAD ran with D3 dispersion. The slab is Ir120, with its lowest 60 atoms held, in a cell of 1.82 nm² by 27.5 Å, with a dipole correction. Its k-mesh is 2×2 shifted for structures and 2×2 shifted for energies, which are extrapolated from a Gaussian smearing of 0.2 eV. Each energy had a search for lower electronic states. rev-vdW-DF2's also tested for a magnet, and the other methods have spin only where it found one. In a bond or a structure the slab's atoms are marked (s) and the layer's (l), and z is from the slab's highest atom under the layer alone. Atoms count as bonded within 1.22 times the sum of their covalent radii plus 0.1 Å, and hollows of different stacking aren't told apart. Wavenumbers are with the slab held still, so by the reduced mass the stretch of a bond to one of its atoms is too low, by up to about half where that atom is much the lighter. The layer is held still too, so the stretch of a heavy atom's bond to one of its light atoms can be several times too low. The layer's copies are spectators, and whatever the equation names is added to them. Every structure has that same count, which stay whole on the slab but are arranged anew, and its energy is taken against the layer alone, as its own search arranged it, which needn't be the lowest way. What is added can squeeze the spectators into the rest of a small cell, which can cost more than on a wide face at this coverage. Only a metal atom that is added, bare or in a complex, may bond to spectators, and not if one of its ligands is their like. Any other bond to one counts as another species, and so as another step. Whether such a layer would form, or last at a process's temperature, isn't tested here. Each reactant and product is at its lowest found, in a cell of its own with the whole layer.", "the_layer_alone_in_rev-vdW-DF2": {"copies_by_their_bonds": {"C to 1 Ir (×2); O to 1 Ir (×2)": 2, "C to 1 Ir (×3); O to 1 Ir (×2)": 1}}, "search": "The learned potential PET-MAD began 18 scans and 40 guesses with the bonds half made, tried tops in 64 further arrangements of the spectators, and refined the lowest. DFT tried 3 of its lowest paths, and a lower one may exist. Moves between sites, of the spectators too, are taken to be faster than the step.", "known_errors": ["Against 15 barriers of small molecules on Ru, Rh, Ir and NiAl, derived from measurements (three are those of functionals that match molecular beams, one of them RPBE), the mean absolute error was 0.41 eV (46% of the mean size) in rev-vdW-DF2, 0.50 (55%) in r²SCAN+rVV10, 0.35 (39%) in optB88-vdW and 0.16 (18%) in RPBE. On average rev-vdW-DF2 put the 7 from the gas 0.56 eV (77%) too low, the 5 splittings on the surface 0.29 eV (31%) too low and the 3 recombinations 0.28 eV (22%) too high. In rev-vdW-DF2, 29 differences between them of over 0.2 eV (0.87 on average) were 58% off, and 86% had the right sign. So rev-vdW-DF2 missed our pass mark (0.2 eV and 25%, with differences under 50% off and 85% right in sign). RPBE met it. Trends between faces are barely tested. No measured case had a halogen, a precursor or a large ligand, or was on Mo or a silicide.", "That check is of clean faces. Among spectators only two values were checked, water's binding among O on Ru and CO's barrier to burning among O on Rh (with 0.44 of a layer, against the measured 0.5), and the mean absolute error was 0.18 eV (20% of the mean size) in rev-vdW-DF2, 0.33 (37%) in r²SCAN+rVV10, 0.18 (21%) in optB88-vdW and 0.27 (30%) in RPBE. These are too few for a pass.", "A lower arrangement may exist. A fragment that is no step's reactant has seldom had such a start.", "Of 161 random states and tops on covered faces, a search twice as long from another seed found one lower by over 0.1 eV for 29 (18%), by 1.12 eV at most, and only a higher one for 25. It found one for 1 of the 2 that had none.", "In 14 random cases with no spin in the narrower cells, VASP's r²SCAN+rVV10 gave the saddles' heights over their two ends within 0.008 eV of this program's on average (1.0% of their mean size), and 0.04 eV at worst."], "outcome": "The top is a saddle that was converged on DFT's forces, with a negative curvature along its mode. DFT relaxations from its two sides gave the structures before and after it. Those could stop at 0.05 eV/Å, so either may be a shelf and no true minimum.", "top_above_the_reactants_eV": {"covered": {"rev-vdW-DF2": 0.66, "r²SCAN+rVV10": 0.71, "optB88-vdW": 0.71, "RPBE": 0.38, "range": "0.33 eV, 54% of their mean size (0.05 eV without RPBE)"}, "clean": {"rev-vdW-DF2": 0.46, "r²SCAN+rVV10": 0.39, "optB88-vdW": 0.56, "RPBE": 0.56}}, "top_above_the_free_molecule_eV": {"covered": {"rev-vdW-DF2": -0.43, "r²SCAN+rVV10": -0.59, "optB88-vdW": -0.4, "RPBE": 0.14, "range": "0.73 eV, 187% of their mean size (0.19 eV without RPBE)", "signs": "differ, but only by RPBE's"}, "clean": {"rev-vdW-DF2": -0.46, "r²SCAN+rVV10": -0.72, "optB88-vdW": -0.37, "RPBE": 0.29}}, "top_above_the_products_eV": {"covered": {"rev-vdW-DF2": 1.2, "r²SCAN+rVV10": 1.36, "optB88-vdW": 1.17, "RPBE": 0.91, "range": "0.45 eV, 39% of their mean size (0.19 eV without RPBE)"}, "clean": {"rev-vdW-DF2": 1.25, "r²SCAN+rVV10": 1.32, "optB88-vdW": 1.25, "RPBE": 1.21}}, "reaction_energy_eV": {"covered": {"rev-vdW-DF2": -0.55, "r²SCAN+rVV10": -0.66, "optB88-vdW": -0.45, "RPBE": -0.53, "range": "0.21 eV, 38% of their mean size (0.21 eV without RPBE)", "signs": "agree"}, "clean": {"rev-vdW-DF2": -0.79, "r²SCAN+rVV10": -0.92, "optB88-vdW": -0.69, "RPBE": -0.65}}, "rise_of_the_top_from_the_clean_face_eV": {"rev-vdW-DF2": 0.02, "r²SCAN+rVV10": 0.13, "optB88-vdW": -0.03, "RPBE": -0.15, "range": "0.28 eV, of values near zero (0.16 eV without RPBE)", "signs": "differ, but only by RPBE's"}, "rates": {"about": "By transition-state theory, at kT/h over the highest in free energy of the top and the two sides, with no tunnelling, diffusion or count of equivalent paths. Where two fragments meet, a constant is per site, and is to be multiplied by both coverages. The adsorbate's atoms vibrate harmonically on a rigid slab, with imaginary modes and those under 50 cm⁻¹ raised to that, which understates the entropy of what is loosely bound. They leave out the layer's own vibrations and the entropy of its arrangements.", "°C": [200, 300, 400], "forward": {"rev-vdW-DF2_zero_point_change_to_the_top_eV": -0.15, "rev-vdW-DF2_prefactor_over_the_top_at_300_°C_per_s": "1.3e+12", "log10_rate_constant_per_s": {"rev-vdW-DF2": [6.6, 7.6, 8.3], "r²SCAN+rVV10": [6.1, 7.2, 7.9], "optB88-vdW": [6.1, 7.1, 7.9], "RPBE": [9.6, 10.1, 10.4], "range": [3.5, 3.0, 2.5], "range_without_RPBE": [0.5, 0.5, 0.4]}}, "backward": {"rev-vdW-DF2_zero_point_change_to_the_top_eV": 0.01, "rev-vdW-DF2_prefactor_over_the_top_at_300_°C_per_s": "4.8e+12", "log10_rate_constant_per_s": {"rev-vdW-DF2": [-0.2, 2.0, 3.6], "r²SCAN+rVV10": [-1.9, 0.6, 2.4], "optB88-vdW": [0.2, 2.4, 3.9], "RPBE": [2.9, 4.6, 5.8], "range": [4.8, 4.0, 3.4], "range_without_RPBE": [2.1, 1.8, 1.5]}}, "from_the_gas": {"about": "Of an ideal gas that is trapped at every collision, and then either leaves or takes this step, on 15 sites a nm². It assumes a free way to where the path begins, which may be a ready hole in the layer, so the real chance may be orders of magnitude lower.", "collisions_per_site_and_s_at_10_Pa": [14000.0, 13000.0, 12000.0], "log10_chance_per_collision_if_the_way_in_is_free": {"rev-vdW-DF2": [-0.1, -0.4, -0.8], "r²SCAN+rVV10": [0.0, 0.0, -0.1], "optB88-vdW": [-0.2, -0.6, -1.1], "RPBE": [-5.4, -5.2, -5.1], "range": [5.4, 5.2, 5.0], "range_without_RPBE": [0.2, 0.6, 1.0]}}}, "in_rev-vdW-DF2": {"apart": {"CH3OH*": "O to 1 Ir", "CH2OH*": "C to 1 Ir; O to 1 Ir", "H*": "H to 2 Ir"}, "along_the_path": {"before": {"eV_against_the_top_on_the_structures_mesh": -0.47, "parting_C1–H2_Å": 1.09, "bonded": "O to 1 Ir"}, "top": {"eV_against_the_top_on_the_structures_mesh": 0.0, "parting_C1–H2_Å": 1.39, "bonded": "C to 1 Ir; H to 1 Ir; O to 1 Ir"}, "after": {"eV_against_the_top_on_the_structures_mesh": -0.7, "parting_C1–H2_Å": 2.42, "bonded": "C to 1 Ir; H to 1 Ir; O to 1 Ir"}}, "at_the_top": {"bonds_to_the_slab_Å": {"C1–Ir(s)": [2.26], "H2–Ir(s)": [1.67], "O5–Ir(s)": [2.23]}, "own_bonds_Å": {"C1–H2": 1.39, "C1–H3": 1.1, "C1–H4": 1.1, "C1–O5": 1.44, "O5–H6": 1.01}, "bader_charge_e": 0.09, "bader_charges_e": {"C1": 0.33, "H2": 0.04, "H3": 0.09, "H4": 0.05, "O5": -1.05, "H6": 0.63}, "work_function_eV": {"the_layer_alone": 4.23, "with_it": 3.98}, "wavenumbers_cm-1": "741i 115 173 188 314 460 617 837 887 934 1132 1214 1365 1404 1986 2896 2919 2983", "to_the_nearest_spectators_Å": ["H6–O(l) 1.73", "H2–O(l) 3.29", "H2–H(l) 4.78"], "structure_Å": "C1 0.00 0.00 1.91; H2 -1.16 -0.69 1.59; H3 1.03 -0.23 1.58; H4 -0.14 -0.37 2.94; O5 -0.28 1.41 1.88; H6 0.61 1.91 1.97; Ir(s) -0.81 -0.82 -0.03; Ir(s) -1.32 1.85 -0.05; O(l) 2.17 2.63 2.17; O(l) -0.32 -3.84 2.05; H(l) -4.88 -3.62 2.23"}}, "notes": ["Some of the clean face's values are from a cell of another width."], "doubts": ["The barrier to getting through the layer from the gas has no estimate here, and may be what limits this step.", "Some of these results are doubtful; see the notes after them."], "notes_on_the_results": {"doubts": ["In rev-vdW-DF2 1 of 4 starts of CH2OH* on the clean face didn't stay as they were. The lowest of those became CHOH* + H*, 0.53 eV below the given state, which may be short-lived."]}, "run_times": ["a search for a fragment's layers with the learned potential PET-MAD (260 atoms): 10,130 s on 16 vCPUs (AMD EPYC).", "anneals by molecular dynamics, and relaxations with a learned potential, and not DFT (162 atoms): 131 s on one shared H100.", "relaxations with a learned potential, and not DFT (162 atoms): 2 s on one shared H100.", "rev-vdW-DF2 relaxation of a slab in our DFT code, 5 runs (162 atoms): 741 to 1,694 s each on 16 vCPUs (AMD EPYC).", "rev-vdW-DF2 single point on a slab in our DFT code, with a search for lower electronic states, 4 runs (162 to 168 atoms): 196 to 1,807 s each on 16 vCPUs (AMD EPYC, Intel Xeon).", "a search for a fragment's poses with the learned potential PET-MAD (126 atoms): 439 s on 16 vCPUs (AMD EPYC).", "a search for a step's saddles with the learned potential PET-MAD, 2 runs (126 to 168 atoms): 2,066 to 3,633 s each on 16 vCPUs (Intel Xeon).", "a search for a fragment's poses among spectators with the learned potential PET-MAD (168 atoms): 1,504 s on 16 vCPUs (Intel Xeon).", "rev-vdW-DF2 search for a saddle and its ends in our DFT code, with the learned potential PET-MAD choosing the steps (168 atoms): 5,141 s on 16 vCPUs (Intel Xeon).", "r²SCAN+rVV10 single point on a slab in our DFT code, with a search for lower electronic states, 2 runs (162 to 168 atoms): 373 to 486 s each on 16 vCPUs (AMD EPYC, Intel Xeon).", "optB88-vdW single point on a slab in our DFT code, with a search for lower electronic states, 2 runs (162 to 168 atoms): 158 to 160 s each on 16 vCPUs (AMD EPYC).", "RPBE single point on a slab in our DFT code, with a search for lower electronic states, 2 runs (162 to 168 atoms): 88 to 92 s each on 16 vCPUs (AMD EPYC).", "rev-vdW-DF2 force constants of an adsorbate by finite differences in our DFT code (168 atoms): 5,385 s on 16 vCPUs (Intel Xeon)."]}